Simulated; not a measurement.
{"material": "amorphous SiO₂/largely crystalline HfO₂ with an oxide layer of 50% Ba and 50% Rb", "family": "dipole layers between amorphous silica and largely crystalline hafnia", "design": {"dopant": "Ba", "codopant": "Rb", "share": 50}, "added_cations_1e14_per_cm2": {"Ba": 3.63, "Rb": 3.63}, "method": "Learned potentials made this structure. NEP89 quenched the two films, and PET-MAD relaxed them, and then, with every mass set to 25 u, melted the middle of the stack at 5000 K, held it at 3200 K for 4.5 ps, cooled it to 1400 K in 9 ps and then to 100 K, and relaxed it. r²SCAN at 500 eV (PAW, Γ point, dipole correction) then relaxed it for up to 12 steps, towards 0.12 eV/Å. Atoms tagged 0 stayed where the potentials put them, and those tagged 2 moved as one body. The undoped stacks' and crystalline oxides' values were calculated beforehand in the DFT code, with the same PAW files. A threshold shift is the vacuum step of a blank, which is the same stack with a layer of HfO₂, less this stack's.", "check_against_measurements": "This method missed its check: for six elements, differences between mean shifts were 0.32 V off, where 0.25 was allowed and predicting no change gives 0.44. That supports a large change's direction, and not its size. The other quantities are unchecked. No measured shift was compared for Ba. No measured shift was compared for Rb.", "limits": "There is no silicon channel, gate metal or fixed charge, and the layer was put at the interface by hand. The potentials have no explicit long-range electrostatics. PET-MAD's energies favour large dipoles more than r²SCAN's do, so it probably exaggerates differences between layers. The slab's free faces can set its gap. The melt's height is fixed by an assumed volume for each oxide, which the added thickness mostly repeats.", "note": "This is one small glass. Its step scatters from glass to glass by 0.6 to 1.2 V, depending on the layer, so only the mean of many is a prediction. A state's shares are as the DFT code divides it among the atoms, and another division would give other shares.", "zero_of_the_shifts": "The blank only adds HfO₂ to HfO₂, which should shift nothing, yet its vacuum step lies 0.26 ± 0.05 V from that of the stack with no layer, for an unknown cause. So the zero of these shifts is unsure by about that much, and those from the blank were mostly more negative than the measured ones.", "threshold_shift_of_all_cells_V": {"mean": -1.64, "standard_error": 0.106, "cells": 126, "mean_from_the_stack_with_no_layer": -1.378}, "r2SCAN": {"vacuum_step_hafnia_less_silica_eV": -1.253, "slab_gap_eV": 3.615, "highest_filled_state_shares": {"O": 0.92, "Si": 0.01, "Hf": 0.03, "Rb": 0.03, "Ba": 0.01}, "lowest_empty_state_shares": {"O": 0.41, "Si": 0.0, "Hf": 0.59, "Rb": 0.0, "Ba": 0.0}, "threshold_shift_V": -0.407, "largest_force_left_eV_per_angstrom": 0.083, "dopants": {"Ba": {"effective_coordination_number": 5.59, "oxygen_bond_angstrom": 2.717, "share_of_its_oxygens_on_Si": 0.38, "share_of_its_oxygens_on_Hf": 0.67}, "Rb": {"effective_coordination_number": 6.47, "oxygen_bond_angstrom": 2.972, "share_of_its_oxygens_on_Si": 0.6, "share_of_its_oxygens_on_Hf": 0.44}}, "Si_O_Si_bridges": 45, "oxygens_on_one_Si": 6, "O_O_bonds": 0}, "structure_from_the_learned_potentials": {"cell_angstrom": [10.5, 10.5, 30.0], "elements": "O O O O O O Si O O O O Si O Si O O O O O O Si Si O O O Si O O Si Si O O Si O O O Si Si O O O Si O Si O Si O O O O O Si Si Si O O Si Si O Si O Si O Si O O O Si O O O Si O Hf Hf O O Hf O Hf Hf O O Hf O O Hf O O O O O Hf Hf Hf O O O O O O Hf O Hf O O O Hf O Hf O Hf Hf Hf O O Hf O O O O O O Hf O O O O O O O O Hf O O O Hf Hf O O Hf Hf O O O O Rb O Ba Rb Rb Ba Rb O O Ba Ba O", "tags": "01110010100100101010101110010100001011001011010001100111001001001101110112221122112222222111111122212222122211122111112121111222112112212122211111111111111111", "positions_angstrom": [[5.513, 0.102, 5.745], [9.583, 0.538, 9.868], [10.431, 6.745, 12.314], [5.967, 7.032, 10.727], [1.048, 9.253, 6.508], [4.401, 6.578, 8.633], [4.395, 3.504, 9.931], [0.268, 1.223, 5.703], [5.334, 2.267, 10.775], [9.171, 1.807, 7.69], [7.974, 6.078, 5.575], [2.984, 0.259, 14.774], [6.774, 4.021, 6.554], [9.333, 6.546, 8.317], [7.902, 1.136, 11.787], [2.059, 8.61, 8.822], [9.123, 9.046, 11.461], [5.366, 3.629, 8.635], [9.285, 6.747, 9.941], [2.837, 3.448, 9.195], [5.055, 7.73, 9.591], [8.251, 4.642, 6.354], [4.302, 4.56, 11.068], [7.92, 6.879, 12.276], [5.725, 6.066, 13.354], [6.03, 10.327, 8.759], [4.247, 4.987, 6.591], [6.364, 10.465, 10.298], [10.263, 1.562, 8.842], [2.448, 8.651, 10.38], [8.074, 7.434, 7.762], [4.642, 2.486, 6.336], [9.298, 1.867, 6.07], [9.106, 3.44, 5.632], [10.418, 0.703, 12.345], [2.879, 0.58, 6.244], [6.244, 1.094, 11.446], [1.428, 6.068, 12.01], [4.71, 0.629, 8.218], [7.489, 8.835, 5.649], [1.814, 10.047, 15.621], [4.408, 0.924, 6.628], [2.051, 7.313, 11.145], [1.529, 0.749, 11.975], [7.22, 0.104, 7.705], [6.293, 7.154, 12.342], [5.75, 8.758, 8.522], [9.016, 5.047, 7.743], [2.831, 7.26, 6.688], [1.896, 2.222, 11.357], [1.812, 10.013, 10.981], [1.318, 0.357, 6.624], [1.547, 7.996, 7.414], [1.581, 3.42, 10.256], [2.203, 5.598, 13.289], [1.198, 4.814, 10.948], [7.268, 7.373, 6.329], [4.265, 6.544, 7.011], [5.555, 0.69, 12.835], [5.257, 3.793, 7.023], [1.049, 0.831, 8.161], [5.809, 9.896, 13.87], [5.643, 7.14, 6.369], [7.098, 10.354, 6.093], [2.455, 0.62, 13.254], [4.053, 8.705, 10.42], [0.276, 7.023, 7.697], [9.195, 0.172, 11.378], [5.949, 8.642, 12.84], [0.202, 2.951, 9.52], [8.124, 0.929, 5.432], [9.224, 7.4, 11.471], [3.818, 0.476, 19.244], [0.41, 1.867, 24.138], [0.411, 7.122, 24.136], [5.663, 3.02, 24.559], [0.095, 3.851, 18.364], [5.704, 4.0, 18.146], [9.164, 8.271, 24.561], [9.162, 9.707, 23.032], [0.388, 0.292, 20.349], [9.261, 9.712, 20.949], [2.156, 8.269, 24.562], [7.41, 7.123, 24.141], [7.41, 0.618, 22.551], [3.91, 0.617, 22.549], [2.161, 4.456, 23.039], [5.661, 8.271, 24.568], [9.161, 5.829, 24.51], [7.257, 2.998, 18.855], [5.641, 9.601, 20.949], [3.119, 7.233, 20.12], [6.772, 5.011, 14.891], [5.957, 7.295, 17.794], [7.52, 1.823, 20.437], [4.329, 9.786, 14.612], [7.414, 3.344, 22.745], [3.911, 5.869, 22.554], [0.414, 5.86, 22.556], [7.043, 10.1, 14.836], [0.412, 3.334, 22.747], [3.91, 7.12, 24.141], [5.658, 0.58, 24.506], [2.16, 9.705, 23.031], [8.627, 4.754, 15.706], [0.411, 8.584, 22.738], [2.164, 5.827, 24.511], [5.662, 4.46, 23.035], [7.428, 0.316, 19.315], [3.998, 9.044, 19.935], [6.142, 6.714, 15.969], [5.66, 9.708, 23.037], [9.164, 4.458, 23.038], [7.436, 5.801, 20.458], [5.681, 4.758, 20.91], [9.16, 4.596, 20.86], [3.84, 1.853, 20.587], [4.036, 3.341, 19.182], [2.159, 3.016, 24.567], [5.679, 2.076, 21.066], [3.911, 3.343, 22.75], [9.602, 1.95, 20.505], [2.081, 4.607, 20.852], [3.877, 5.457, 20.278], [5.726, 3.869, 16.224], [9.16, 0.577, 24.505], [3.912, 8.591, 22.752], [0.41, 0.61, 22.553], [10.142, 6.714, 17.592], [1.692, 1.968, 20.285], [7.41, 5.87, 22.557], [4.642, 5.714, 18.385], [7.462, 8.951, 20.064], [9.161, 3.019, 24.564], [5.659, 5.829, 24.509], [7.528, 8.51, 18.094], [7.411, 1.874, 24.134], [0.341, 3.518, 20.287], [7.41, 8.591, 22.75], [2.159, 0.575, 24.503], [3.91, 1.87, 24.135], [9.194, 5.084, 17.528], [2.086, 9.66, 20.883], [6.066, 7.288, 20.016], [3.435, 1.661, 15.424], [6.74, 3.616, 13.583], [5.779, 0.524, 17.079], [7.344, 5.513, 18.363], [4.041, 3.555, 13.36], [3.249, 7.27, 15.196], [7.557, 4.306, 10.893], [0.567, 7.304, 20.213], [8.563, 1.918, 14.457], [8.627, 7.304, 20.423], [4.518, 8.64, 18.072], [1.991, 1.544, 17.453], [9.667, 8.968, 16.556], [0.339, 10.25, 18.498]]}, "structure_after_r2SCAN": {"cell_angstrom": [10.5, 10.5, 30.0], "elements": "O O O O O O Si O O O O Si O Si O O O O O O Si Si O O O Si O O Si Si O O Si O O O Si Si O O O Si O Si O Si O O O O O Si Si Si O O Si Si O Si O Si O Si O O O Si O O O Si O Hf Hf O O Hf O Hf Hf O O Hf O O Hf O O O O O Hf Hf Hf O O O O O O Hf O Hf O O O Hf O Hf O Hf Hf Hf O O Hf O O O O O O Hf O O O O O O O O Hf O O O Hf Hf O O Hf Hf O O O O Rb O Ba Rb Rb Ba Rb O O Ba Ba O", "tags": "01110010100100101010101110010100001011001011010001100111001001001101110112221122112222222111111122212222122211122111112121111222112112212122211111111111111111", "positions_angstrom": [[5.513, 0.102, 5.745], [9.587, 0.552, 9.879], [10.396, 6.741, 12.281], [5.995, 7.132, 10.716], [1.048, 9.253, 6.508], [4.401, 6.578, 8.633], [4.389, 3.529, 9.922], [0.268, 1.223, 5.703], [5.333, 2.318, 10.766], [9.171, 1.807, 7.69], [7.974, 6.078, 5.575], [3.016, 0.404, 14.786], [6.774, 4.021, 6.554], [9.333, 6.546, 8.317], [7.903, 1.168, 11.776], [2.059, 8.61, 8.822], [9.116, 9.074, 11.469], [5.366, 3.629, 8.635], [9.253, 6.766, 9.939], [2.837, 3.448, 9.195], [5.033, 7.75, 9.582], [8.251, 4.642, 6.354], [4.317, 4.634, 11.015], [7.891, 6.952, 12.307], [5.584, 6.273, 13.305], [6.03, 10.327, 8.759], [4.247, 4.987, 6.591], [6.346, 10.5, 10.298], [10.263, 1.562, 8.842], [2.43, 8.674, 10.38], [8.074, 7.434, 7.762], [4.642, 2.486, 6.336], [9.298, 1.867, 6.07], [9.106, 3.44, 5.632], [10.421, 0.719, 12.363], [2.879, 0.58, 6.244], [6.244, 1.145, 11.43], [1.4, 6.087, 11.992], [4.71, 0.629, 8.218], [7.489, 8.835, 5.649], [1.825, 10.275, 15.649], [4.408, 0.924, 6.628], [2.022, 7.342, 11.148], [1.536, 0.768, 11.984], [7.22, 0.104, 7.705], [6.275, 7.315, 12.328], [5.75, 8.758, 8.522], [9.016, 5.047, 7.743], [2.831, 7.26, 6.688], [1.878, 2.243, 11.359], [1.79, 10.038, 10.97], [1.318, 0.357, 6.624], [1.547, 7.996, 7.414], [1.575, 3.429, 10.247], [2.15, 5.638, 13.294], [1.196, 4.83, 10.932], [7.268, 7.373, 6.329], [4.265, 6.544, 7.011], [5.554, 0.82, 12.834], [5.257, 3.793, 7.023], [1.049, 0.831, 8.161], [5.849, 10.055, 13.887], [5.643, 7.14, 6.369], [7.098, 10.354, 6.093], [2.491, 0.636, 13.234], [4.034, 8.718, 10.421], [0.276, 7.023, 7.697], [9.197, 0.201, 11.39], [6.039, 8.822, 12.83], [0.2, 2.959, 9.509], [8.124, 0.929, 5.432], [9.194, 7.428, 11.464], [3.706, 1.106, 19.048], [0.263, 2.524, 23.977], [0.263, 7.779, 23.976], [5.516, 3.677, 24.399], [-0.015, 4.363, 18.225], [5.555, 4.596, 18.087], [9.017, 8.928, 24.4], [9.014, 10.364, 22.872], [0.237, 0.926, 20.177], [9.118, 10.365, 20.79], [2.008, 8.926, 24.402], [7.263, 7.78, 23.981], [7.263, 1.275, 22.391], [3.762, 1.274, 22.389], [2.013, 5.113, 22.879], [5.514, 8.928, 24.408], [9.014, 6.486, 24.349], [7.188, 3.655, 18.734], [5.479, 10.242, 20.791], [2.968, 7.864, 19.914], [6.667, 5.337, 14.856], [5.891, 7.882, 17.62], [7.389, 2.46, 20.31], [4.381, 9.934, 14.649], [7.267, 4.001, 22.584], [3.763, 6.526, 22.394], [0.266, 6.517, 22.396], [7.109, 10.336, 14.809], [0.265, 3.992, 22.587], [3.763, 7.777, 23.98], [5.51, 1.237, 24.346], [2.012, 10.362, 22.87], [8.519, 5.122, 15.652], [0.263, 9.241, 22.577], [2.016, 6.484, 24.35], [5.515, 5.117, 22.875], [7.271, 0.961, 19.184], [3.883, 9.653, 19.722], [6.139, 7.149, 15.84], [5.513, 10.365, 22.876], [9.017, 5.115, 22.878], [7.307, 6.456, 20.315], [5.541, 5.417, 20.747], [9.033, 5.252, 20.682], [3.7, 2.435, 20.439], [3.866, 3.989, 19.087], [2.011, 3.674, 24.407], [5.536, 2.745, 20.91], [3.764, 4.0, 22.59], [9.463, 2.588, 20.402], [1.925, 5.267, 20.7], [3.726, 6.092, 20.115], [5.505, 4.321, 16.174], [9.012, 1.234, 24.344], [3.764, 9.248, 22.591], [0.263, 1.267, 22.392], [9.959, 7.192, 17.488], [1.564, 2.589, 20.129], [7.262, 6.527, 22.396], [4.524, 6.337, 18.226], [7.319, 9.593, 19.914], [9.014, 3.676, 24.404], [5.511, 6.486, 24.348], [7.441, 9.113, 17.957], [7.264, 2.531, 23.973], [0.218, 4.132, 20.153], [7.262, 9.248, 22.59], [2.012, 1.232, 24.343], [3.762, 2.527, 23.975], [9.038, 5.553, 17.461], [1.95, 10.305, 20.707], [5.928, 7.942, 19.843], [3.465, 1.856, 15.324], [6.711, 3.857, 13.624], [5.797, 1.15, 16.888], [7.196, 6.12, 18.252], [4.052, 3.68, 13.348], [3.158, 7.414, 15.203], [7.435, 4.427, 10.887], [0.424, 7.91, 20.052], [8.641, 2.277, 14.336], [8.486, 7.964, 20.32], [4.452, 9.242, 17.885], [1.9, 2.074, 17.286], [9.516, 9.459, 16.404], [0.177, 10.928, 18.319]]}, "run_times": ["melt and quench of 2 cells with the learned potential PET-MAD, 64 runs (158 atoms): 2,030 to 7,822 s each on 4 vCPUs (AMD EPYC, Intel Xeon).", "r²SCAN relaxation, 126 runs (158 atoms): 132 to 1,208 s each on 16 vCPUs (AMD EPYC, Intel Xeon).", "HSE06 single point, 4 runs (158 atoms): 403 to 913 s each on 16 vCPUs (AMD EPYC, Intel Xeon)."]}